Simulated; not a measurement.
{"formula": "PtS", "space_group": "P4_2/mmc", "property": "relaxed structure and ground state", "method": {"name": "LDA", "program": "dft", "in_general": "The crystal is relaxed with density functional theory in a plane-wave PAW code, using LDA, the local density approximation, with spin. DFT starts from a learned potential's guess (PET-MAD or PET-OMat) where that lies near the starting structure, and from the starting structure too where the guess goes far. A few collinear magnetic orders are tried wherever a moment survives, and the relaxation keeps the starting symmetry unless such an order lowers it. All this is at 0 K, for perfectly ordered crystals, without zero-point energy, spin–orbit coupling, a Hubbard U or long-range dispersion forces.", "caveats": ["Its PAW files were made for PBE, and in tests two programs' LDA formation energies typically differed by 0.01 eV per atom, and by 0.02 in oxides."]}, "values": {"volume_Å3_per_atom": 17.95, "density_g_per_cm3": 10.51, "formation_energy_eV_per_atom": -0.489, "band_gap_eV": 0.56, "least_direct_gap_eV": 0.56, "magnetic_order": "none"}, "structure": {"cell": {"a": 3.445, "c": 6.048}, "sites": [["Pt", "2c", 0, 0.5, 0], ["S", "2e", 0, 0, 0.25]], "relaxed_in": "LDA", "starting_structure": "a measured one from the Crystallography Open Database", "before_relaxation": {"space_group": "P4_2/mmc", "cell": {"a": 3.47, "c": 6.1}, "sites": [["Pt", "2c", 0, 0.5, 0], ["S", "2e", 0, 0, 0.25]]}}, "measured": ["Measured at an unlisted temperature: a = 3.470 Å and c = 6.100 Å (Bannister, Mineralogical Magazine and Journal of the Mineralogical Society, 1932; COD 1011334). Cells that old were often given in kX units, and so may be 0.2% too short. The relaxed volume is 2.3% smaller."], "notes_on_the_results": {"notes": ["Relaxed PtS: space group P4_2/mmc, 4 atoms in the primitive cell, 17.95 Å³ per atom, 10.51 g/cm³", "Neighbours: Pt has 4 S at 2.29 Å [PtS₄ square, angles 83 to 97°]. S has 4 Pt at 2.29 Å. The shortest Pt–Pt distance is 3.45 Å.", "Formation energy: −0.489 eV per atom, from fcc Pt (space group Fm-3m) and orthorhombic S₈ (space group Fddd).", "Magnetism: no moments survive from a start with parallel spins.", "Band gap (LDA): 0.56 eV, direct, at M."]}, "run_times": {"this_calculation": ["LDA single point, 2 runs (4 atoms): 1 s (512 k-points) and 5 s (128 k-points, spin-polarised) on 4 vCPUs (AMD EPYC).", "LDA relaxation (4 atoms, 294 k-points, 4 steps): 6 s on 4 vCPUs (AMD EPYC).", "LDA single point with band energies, 3 runs (4 atoms, 294 k-points): from 1 s (bands at 6 k-points) to 3 s (bands at 165 k-points) on 4 vCPUs, summing to 6 s.", "Together these used 72 vCPU-seconds."]}}